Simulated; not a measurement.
{"formula": "PuOI", "space_group": "P4/nmm", "property": "one free layer's structure and bands, and the energy to peel it off the crystal", "method": {"name": "r²SCAN+rVV10, with HSE06 for the gap that is marked so", "program": "dft", "known_error": "Layers with moments or a Hubbard U are all but untested against measurement, and in our tests of r²SCAN+rVV10 on others its exfoliation energies lay within the wide scatter of measurements for three crystals and 35% under the one measurement for a fourth, the gaps of 11 monolayers were on average a fifth narrower than tunnelling spectra give on a substrate (which itself narrows them), and the ionisation energies of three dichalcogenides were within 0.15 eV of the usual values on a substrate, so that with the narrow gaps their affinities came out 0.4 to 0.6 eV too large, while wide-gap BN's ionisation energy was 1.5 eV too small. Those tests were all without HSE06."}, "notes": ["The gap is called direct or indirect in the zone of the layer's magnetic cell.", "X lies along the layer's a, and Y along its b.", "The f electrons may fill other orbitals in each run in HSE06 or with spin–orbit coupling, which isn't checked, so those gaps are less sure.", "The layer's other figures leave out spin–orbit coupling.", "The free layer keeps the order of spins that it has within the crystal, and no other was tried.", "With f moments and little or no gap, the free layer can settle with other f orbitals filled than the crystal has, which isn't checked directly, and which probably made an exfoliation energy about 75% too large in one test.", "The crystal's spins or orbitals distort it. The bulk structure given here averages that out, but the layer keeps it, and its strain and contacts are counted from the distorted crystal.", "The shortest contact between the crystal's layers is I–I.", "The layer was relaxed with about 14 Å of vacuum between its images, keeping its symmetry, and wasn't tested for distortions or unstable vibrations. Its cell is converged to about 0.3% by its stress, with any steps made between relaxations in fixed cells.", "The space group and the ground state are the bulk crystal's, as are the sizes of the errors in the later notes, though their warnings about the method hold for the layer too.", "The remaining notes are on the crystal's structure and ground state.", "A partly filled 5f shell has several states in r²SCAN, and a calculation can end in one that is up to 0.1 eV per atom above the lowest, with another gap and another ranking of the magnetic orders.", "r²SCAN puts the filled 5f levels of plutonium too high and the empty ones too low, so the real gap may be much wider than r²SCAN's, as it was by 1.5 to 2 eV in our tests of three dioxides.", "r²SCAN+rVV10 can choose the wrong magnetic order, or give one to a crystal that really has none."], "caution": "Some of these results are doubtful; see the notes after them.", "structure": {"free_layer": {"layer_group_in_its_standard_setting": "pmaa", "cell": {"a": 5.679, "b": 11.364, "gamma": 90.0}, "columns": ["element", "x", "y", "height_Å", "moment_within_its_sphere_μB"], "atoms": [["Pu", 0.0, 0.375, -1.188, 4.37], ["Pu", 0.0, 0.875, -1.188, -4.37], ["Pu", 0.5, 0.125, -1.188, -4.37], ["Pu", 0.5, 0.625, -1.188, 4.37], ["Pu", 0.0, 0.125, 1.188, -4.37], ["Pu", 0.0, 0.625, 1.188, 4.37], ["Pu", 0.5, 0.375, 1.188, 4.37], ["Pu", 0.5, 0.875, 1.188, -4.37], ["O", 0.25, 0.0, 0.0, 0.05], ["O", 0.25, 0.25, 0.0, 0.0], ["O", 0.25, 0.5, 0.0, -0.05], ["O", 0.25, 0.75, 0.0, 0.0], ["O", 0.75, 0.0, 0.0, 0.05], ["O", 0.75, 0.25, 0.0, 0.0], ["O", 0.75, 0.5, 0.0, -0.05], ["O", 0.75, 0.75, 0.0, 0.0], ["I", 0.0, 0.1265, -3.052, 0.0], ["I", 0.0, 0.6265, -3.052, 0.0], ["I", 0.5, 0.3735, -3.052, 0.0], ["I", 0.5, 0.8735, -3.052, 0.0], ["I", 0.0, 0.3735, 3.052, 0.0], ["I", 0.0, 0.8735, 3.052, 0.0], ["I", 0.5, 0.1265, 3.052, 0.0], ["I", 0.5, 0.6265, 3.052, 0.0]], "relaxed_in": "r²SCAN+rVV10"}, "bulk_crystal": {"origin_choice": 2, "cell": {"a": 4.023, "c": 9.187}, "sites": [["Pu", "2c", 0.25, 0.25, 0.129], ["O", "2a", 0.75, 0.25, 0], ["I", "2c", 0.25, 0.25, 0.6699]], "relaxed_in": "r²SCAN+rVV10", "starting_structure": "a measured one from the Crystallography Open Database"}}, "values": {"exfoliation_energy_meV_per_Å2": 17.1, "exfoliation_energy_meV_per_atom": 46, "layer_band_gap_eV": 0.21, "layer_gap_is_direct": null, "layer_least_direct_gap_eV": 0.22, "layer_least_direct_gap_at": "Y", "layer_band_gap_hse06_eV": 2.74, "layer_band_gap_with_spin_orbit_eV": 0.22, "layer_ionisation_energy_eV": 4.63, "layer_electron_affinity_eV": 4.42, "layer_magnetic_order": "antiferromagnetic", "layer_thickness_between_outermost_nuclei_Å": 6.1, "layer_strain_when_freed_percent": -0.2, "layer_spacing_in_the_crystal_Å": 9.19, "shortest_contact_between_layers_Å": 4.2}, "ground_state": {"method": "r²SCAN+rVV10", "program": "dft", "energy_above_hull_meV_per_atom": 0, "magnetic_order": "antiferromagnetic"}, "notes_on_the_results": {"notes": ["The layer's gap comes out indirect, with its valence top at Y and its conduction bottom at Γ, but by under 0.1 eV, too little for the method to settle.", "In HSE06, by the DFT code, at the same positions and without spin–orbit coupling, the layer's gap is 2.74 eV. That is from a start with the d or f orbitals filled another way, which ends 1 meV per atom below the usual start, with no atom moved. The crystal's gap in HSE06 is 2.61 eV.", "In the DFT code's r²SCAN+rVV10, the layer's gap is 0.22 eV with spin–orbit coupling and 0.21 eV without. The gaps alone don't show whether it has inverted the bands. The edges weren't searched for, so the gap with it may be narrower. The run with the coupling was started with the spins along the layer's normal.", "The cell given is the layer's magnetic one, with 2 times the area of its chemical cell.", "The remaining notes are on the crystal's structure and ground state.", "The ground state's moments on plutonium are the spins alone, without the orbital moments that spin–orbit coupling brings. The real moments on plutonium, and their order, may be quite different, or they may vanish.", "In its magnetic order, a distortion shifts atoms by up to 0.01 Å, which is averaged out in the structure that is given.", "The ground state's band edges weren't searched for again with spin–orbit coupling, so its gap with that may be too wide."]}, "run_times": {"this_property": ["r²SCAN+rVV10 single point, 5 runs (24 atoms, spin-polarised): from 2.4 min to 9.7 min (both of those: 72 k-points) on 16 vCPUs (AMD EPYC), summing to 24 min.", "r²SCAN+rVV10 relaxation in a fixed cell, 4 runs (24 atoms, 18 k-points, spin-polarised, cell with vacuum, 4 steps): 4.4 to 5.0 min each on 16 vCPUs (AMD EPYC), summing to 19 min.", "r²SCAN+rVV10 single point with band energies, 5 runs (24 atoms, spin-polarised, cell with vacuum): from 2.1 min (18 k-points, bands at 17 k-points) to 4.2 min (18 k-points, bands at 46 k-points) on 16 vCPUs (AMD EPYC), summing to 15 min.", "HSE06 single point with band energies, 4 runs (24 atoms, bands at 2 k-points, spin-polarised): from 16 min (18 k-points) to 84 min (4 k-points, cell with vacuum) on 32 vCPUs (AMD EPYC), summing to 2.7 h.", "PBEsol+U single point, with its SCF unconverged (24 atoms, 4 k-points, spin-polarised, cell with vacuum): 2.2 min on 4 vCPUs (AMD EPYC).", "PBEsol+U single point, 4 runs (24 atoms, 4 k-points, spin-polarised): from 13 s to 3.5 min on 4 vCPUs (AMD EPYC), summing to 7.7 min.", "PBEsol+U search for the lowest filling of the orbitals (24 atoms, 4 k-points, spin-polarised, cell with vacuum, light settings): 18 min on 16 vCPUs (AMD EPYC).", "PBEsol+U search for the lowest filling of the orbitals (24 atoms, 4 k-points, spin-polarised, light settings): 3.2 min on 4 vCPUs (AMD EPYC).", "r²SCAN+rVV10+SOC single point with band energies (24 atoms, 12 k-points, bands at 14 k-points, cell with vacuum): 33 min on 16 vCPUs (AMD EPYC).", "Together these used 117 vCPU-hours."]}}